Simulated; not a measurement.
{"formula": "Rb3PaU2Se6", "space_group": "C2/m", "property": "band gap", "method": {"name": "HSE06, without phonons or spin–orbit coupling", "program": "dft", "known_error": "In our tests HSE06 left no gap in two magnets that are measured to have one of about 1 eV or more."}, "notes": ["The calculation keeps the crystal's symmetry, so it could miss a gap that needs orbitals or charges to order, or atoms to pair.", "The remaining notes are on the crystal's structure and ground state.", "Few compounds of Pa have been made, so a missing competing phase is likelier than usual.", "A partly filled 5f shell has several states in r²SCAN, and a calculation can end in one that is up to 0.1 eV per atom above the lowest, with another gap and another ranking of the magnetic orders.", "The ground state's moments on protactinium and uranium are the spins alone, without the orbital moments that spin–orbit coupling brings. The real moments on protactinium and uranium, and their order, may be quite different, or they may vanish.", "r²SCAN puts the filled 5f levels of protactinium and uranium too high and the empty ones too low, which can close a gap.", "r²SCAN+rVV10 can give a metal moments that are too large, or that the real one lacks, and can choose the wrong order."], "caution": "Some of these results are doubtful; see the notes after them.", "values": {"band_gap_eV": 0.0}, "structure": {"cell": {"a": 7.341, "b": 12.73, "c": 8.381, "beta": 107.01}, "sites": [["Rb", "2a", 0, 0, 0], ["Rb", "4g", 0, 0.3318, 0], ["Pa", "2d", 0, 0.5, 0.5], ["U", "4h", 0, 0.1658, 0.5], ["Se", "4i", 0.2407, 0, 0.7058], ["Se", "8j", 0.232, 0.3354, 0.7046]], "relaxed_in": "r²SCAN+rVV10", "starting_structure": "a calculated one from the Alexandria database"}, "ground_state": {"method": "r²SCAN+rVV10", "program": "dft", "energy_above_hull_meV_per_atom": 8, "band_gap_eV": 0.0, "band_gap_with_spin_orbit_eV": 0.0, "magnetic_order": "antiferromagnetic", "kind_of_order_is_decided_in_this_method": false}, "notes_on_the_results": {"notes": ["HSE06's state is the lower of two that were found with the d or f orbitals filled differently, by 14 meV per atom.", "The remaining notes are on the crystal's structure and ground state.", "The magnetic order is undecided, since the lowest states are too close to rank with confidence."]}, "run_times": {"this_property": ["HSE06 single point with band energies, 2 runs (24 atoms, 12 k-points, bands at 8 k-points, spin-polarised): 37 to 39 min each on 32 vCPUs (Intel Xeon).", "PBEsol+U single point, 3 runs (24 atoms, 4 k-points, spin-polarised): 27 s to 2.3 min each on 4 vCPUs, summing to 4.0 min.", "PBEsol+U search for the lowest filling of the orbitals (24 atoms, 4 k-points, spin-polarised, light settings): 19 min on 4 vCPUs (Intel Xeon).", "HSE06 single point with band energies, with its SCF unconverged, 4 runs (24 atoms, 12 k-points, bands at 8 k-points, spin-polarised): 2.4 to 6.0 min each on 32 vCPUs, summing to 17 min.", "Together these used 51 vCPU-hours."]}}